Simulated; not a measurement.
{"material": "amorphous SiO₂/largely crystalline HfO₂ with an oxide layer of 75% W and 25% Na", "family": "dipole layers between amorphous silica and largely crystalline hafnia", "design": {"dopant": "W", "codopant": "Na", "share": 25}, "added_cations_1e14_per_cm2": {"Na": 1.81, "W": 5.44}, "method": "Learned potentials made this structure. NEP89 quenched the two films, and PET-MAD relaxed them, and then, with every mass set to 25 u, melted the middle of the stack at 5000 K, held it at 3200 K for 4.5 ps, cooled it to 1400 K in 9 ps and then to 100 K, and relaxed it. r²SCAN at 500 eV (PAW, Γ point, dipole correction) then relaxed it for up to 12 steps, towards 0.12 eV/Å. Atoms tagged 0 stayed where the potentials put them, and those tagged 2 moved as one body. The undoped stacks' and crystalline oxides' values were calculated beforehand in the DFT code, with the same PAW files. A threshold shift is the vacuum step of a blank, which is the same stack with a layer of HfO₂, less this stack's.", "check_against_measurements": "This method missed its check: for six elements, differences between mean shifts were 0.32 V off, where 0.25 was allowed and predicting no change gives 0.44. That supports a large change's direction, and not its size. The other quantities are unchecked. No measured shift was compared for Na. No measured shift was compared for W.", "limits": "There is no silicon channel, gate metal or fixed charge, and the layer was put at the interface by hand. The potentials have no explicit long-range electrostatics. PET-MAD's energies favour large dipoles more than r²SCAN's do, so it probably exaggerates differences between layers. The slab's free faces can set its gap. The melt's height is fixed by an assumed volume for each oxide, which the added thickness mostly repeats.", "note": "This is one small glass. Its step scatters from glass to glass by 0.6 to 1.2 V, depending on the layer, so only the mean of many is a prediction. A state's shares are as the DFT code divides it among the atoms, and another division would give other shares.", "zero_of_the_shifts": "The blank only adds HfO₂ to HfO₂, which should shift nothing, yet its vacuum step lies 0.26 ± 0.05 V from that of the stack with no layer, for an unknown cause. So the zero of these shifts is unsure by about that much, and those from the blank were mostly more negative than the measured ones.", "threshold_shift_of_all_cells_V": {"mean": -0.614, "standard_error": 0.08, "cells": 126, "mean_from_the_stack_with_no_layer": -0.355}, "r2SCAN": {"vacuum_step_hafnia_less_silica_eV": -0.747, "slab_gap_eV": 2.023, "highest_filled_state_shares": {"O": 0.95, "Si": 0.0, "Hf": 0.05, "W": 0.0, "Na": 0.0}, "lowest_empty_state_shares": {"O": 0.36, "Si": 0.02, "Hf": 0.0, "W": 0.62, "Na": 0.0}, "threshold_shift_V": -0.933, "largest_force_left_eV_per_angstrom": 0.065, "dopants": {"Na": {"effective_coordination_number": 4.92, "oxygen_bond_angstrom": 2.379, "share_of_its_oxygens_on_Si": 0.09, "share_of_its_oxygens_on_Hf": 0.82}, "W": {"effective_coordination_number": 4.54, "oxygen_bond_angstrom": 1.841, "share_of_its_oxygens_on_Si": 0.15, "share_of_its_oxygens_on_Hf": 0.62}}, "Si_O_Si_bridges": 44, "oxygens_on_one_Si": 8, "O_O_bonds": 0}, "structure_from_the_learned_potentials": {"cell_angstrom": [10.5, 10.5, 30.0], "elements": "O O Si O O Si O Si Si O O O Si O O O O O O O O O O Si O O O O O Si Si O Si Si O O O O Si O O O O Si Si O Si Si Si O O Si Si O Si O O O Si O O O Si O Si O O Si O O O Si O O Hf O O O Hf O Hf O O O O O O Hf O O Hf O O O O O Hf O Hf O Hf O Hf O Hf Hf O Hf Hf Hf O Hf O O Hf O O Hf O Hf O Hf O O O O O O O O Hf Hf O Hf O O O O Hf O Hf O O O O W O Na O W O Na O O O W O O O W O O O O O O O O W W O", "tags": "101110010000011110111100011001100101111000100010100000101101001000011010121221211211122112111121122211222212222121212122112212211112111222211212111111111111111111111111111", "positions_angstrom": [[6.893, 8.228, 11.464], [4.267, 9.809, 8.714], [2.201, 0.484, 11.917], [9.937, 3.158, 13.657], [9.977, 1.535, 11.604], [1.011, 0.326, 6.666], [6.202, 9.382, 6.793], [8.685, 0.535, 11.498], [4.406, 6.244, 7.135], [1.91, 1.123, 5.565], [3.037, 5.492, 7.526], [6.726, 3.792, 5.106], [10.164, 8.204, 6.554], [1.022, 6.292, 10.024], [9.965, 2.521, 16.113], [1.139, 9.679, 12.059], [8.714, 3.766, 11.248], [7.624, 4.59, 7.524], [2.493, 8.647, 10.119], [5.154, 10.465, 16.27], [1.911, 1.618, 12.987], [2.409, 0.791, 10.299], [8.337, 10.475, 7.784], [10.288, 6.881, 9.095], [7.386, 8.302, 8.832], [1.979, 3.974, 9.29], [8.797, 9.813, 10.462], [5.408, 3.419, 7.387], [9.9, 5.67, 8.089], [2.463, 8.722, 11.762], [6.256, 7.764, 12.898], [10.489, 1.35, 7.372], [3.357, 1.663, 6.092], [1.727, 4.917, 10.575], [8.288, 2.269, 6.452], [0.771, 4.041, 11.566], [3.106, 5.196, 11.436], [3.64, 5.391, 14.148], [8.038, 8.372, 10.303], [9.252, 4.658, 5.602], [2.946, 2.609, 7.373], [0.332, 9.541, 5.941], [3.489, 9.959, 12.208], [2.288, 4.052, 7.701], [7.985, 3.82, 6.134], [8.599, 2.178, 9.088], [7.769, 2.826, 10.324], [4.647, 9.438, 7.173], [2.744, 10.04, 9.268], [0.233, 6.815, 5.919], [1.908, 10.267, 7.891], [6.268, 4.406, 8.377], [8.918, 1.454, 7.69], [4.84, 5.424, 5.769], [3.0, 4.817, 15.563], [10.433, 8.205, 8.168], [2.753, 7.404, 12.606], [6.524, 3.725, 9.814], [7.622, 9.087, 7.447], [9.165, 7.206, 10.257], [4.16, 0.255, 6.32], [5.475, 5.844, 8.344], [10.015, 3.15, 12.01], [4.175, 7.852, 6.926], [10.364, 5.351, 6.557], [8.543, 8.26, 6.394], [1.026, 4.237, 6.7], [3.702, 6.072, 12.687], [10.0, 0.297, 14.82], [4.233, 2.712, 5.176], [7.398, 1.504, 11.213], [5.255, 3.833, 5.791], [5.582, 4.299, 21.326], [6.691, 0.777, 24.834], [8.934, 3.493, 18.451], [6.694, 4.276, 24.844], [1.44, 0.774, 24.835], [3.009, 7.93, 20.729], [2.736, 9.517, 24.466], [7.85, 4.12, 16.733], [1.83, 5.94, 20.72], [9.462, 2.524, 23.075], [5.439, 0.777, 21.282], [8.634, 6.514, 20.484], [2.13, 3.507, 15.175], [9.133, 7.776, 24.887], [6.74, 6.023, 22.882], [1.062, 1.974, 14.78], [8.191, 1.528, 17.887], [6.736, 9.526, 22.877], [6.754, 5.799, 20.727], [2.639, 0.834, 20.626], [9.142, 7.353, 17.924], [5.271, 2.767, 19.109], [6.74, 2.533, 22.88], [4.923, 7.744, 16.97], [0.291, 6.275, 16.959], [1.488, 6.02, 22.882], [2.738, 2.52, 24.468], [6.692, 7.778, 24.836], [1.825, 9.589, 20.815], [2.378, 2.77, 18.697], [7.988, 9.523, 24.461], [4.208, 9.519, 23.075], [0.074, 0.774, 23.361], [7.989, 2.522, 24.465], [3.184, 6.027, 19.067], [7.988, 6.023, 24.468], [2.737, 6.018, 24.47], [0.073, 7.773, 23.362], [3.882, 7.77, 24.892], [6.4, 2.517, 20.689], [3.886, 4.269, 24.894], [2.02, 5.951, 16.15], [5.322, 7.771, 23.365], [0.333, 7.781, 21.251], [4.211, 6.021, 23.082], [4.471, 7.653, 19.249], [1.44, 7.77, 24.838], [0.077, 4.274, 23.365], [0.73, 6.678, 19.077], [9.551, 0.488, 19.551], [9.133, 0.771, 24.886], [9.46, 9.524, 23.069], [8.395, 10.237, 12.894], [3.881, 0.765, 24.888], [1.491, 2.53, 22.881], [0.468, 9.354, 19.227], [1.856, 0.766, 16.207], [0.162, 0.576, 21.227], [3.79, 4.074, 18.748], [5.327, 4.273, 23.369], [2.788, 9.47, 18.349], [1.56, 2.632, 20.573], [7.785, 1.001, 20.413], [4.213, 2.523, 23.081], [1.486, 9.521, 22.878], [9.136, 4.272, 24.888], [5.322, 0.771, 23.362], [5.787, 7.705, 21.118], [6.613, 9.717, 20.721], [1.444, 4.273, 24.843], [8.505, 9.138, 19.964], [9.461, 6.023, 23.078], [7.733, 1.961, 15.153], [8.75, 0.986, 16.214], [5.285, 6.515, 12.511], [4.161, 0.811, 18.73], [0.463, 4.402, 21.196], [8.912, 9.146, 14.276], [5.47, 9.424, 19.19], [6.07, 5.62, 16.782], [4.088, 4.465, 16.713], [10.243, 0.262, 17.515], [5.306, 8.626, 13.954], [1.416, 9.809, 17.232], [5.804, 6.115, 19.042], [10.286, 8.172, 14.132], [10.323, 4.664, 17.926], [4.595, 8.956, 15.682], [7.76, 4.01, 19.964], [0.646, 8.352, 16.63], [9.703, 5.48, 15.346], [8.152, 9.665, 15.941], [2.921, 4.186, 20.735], [2.844, 9.073, 15.667], [7.46, 4.566, 14.03], [10.273, 2.362, 19.43], [9.679, 7.657, 19.616], [8.676, 4.024, 15.09], [7.632, 7.798, 13.846]]}, "structure_after_r2SCAN": {"cell_angstrom": [10.5, 10.5, 30.0], "elements": "O O Si O O Si O Si Si O O O Si O O O O O O O O O O Si O O O O O Si Si O Si Si O O O O Si O O O O Si Si O Si Si Si O O Si Si O Si O O O Si O O O Si O Si O O Si O O O Si O O Hf O O O Hf O Hf O O O O O O Hf O O Hf O O O O O Hf O Hf O Hf O Hf O Hf Hf O Hf Hf Hf O Hf O O Hf O O Hf O Hf O Hf O O O O O O O O Hf Hf O Hf O O O O Hf O Hf O O O O W O Na O W O Na O O O W O O O W O O O O O O O O W W O", "tags": "101110010000011110111100011001100101111000100010100000101101001000011010121221211211122112111121122211222212222121212122112212211112111222211212111111111111111111111111111", "positions_angstrom": [[6.914, 8.313, 11.386], [4.267, 9.809, 8.714], [2.174, 0.462, 11.898], [9.956, 3.114, 13.575], [10.007, 1.531, 11.514], [1.011, 0.326, 6.666], [6.202, 9.382, 6.793], [8.707, 0.541, 11.433], [4.406, 6.244, 7.135], [1.91, 1.123, 5.565], [3.037, 5.492, 7.526], [6.726, 3.792, 5.106], [10.164, 8.204, 6.554], [1.031, 6.293, 10.0], [9.993, 2.513, 16.052], [1.125, 9.644, 12.03], [8.751, 3.773, 11.202], [7.624, 4.59, 7.524], [2.495, 8.631, 10.095], [5.204, 10.562, 16.12], [1.882, 1.607, 12.947], [2.391, 0.775, 10.286], [8.337, 10.475, 7.784], [10.288, 6.881, 9.095], [7.386, 8.302, 8.832], [1.959, 3.95, 9.271], [8.846, 9.846, 10.371], [5.408, 3.419, 7.387], [9.9, 5.67, 8.089], [2.459, 8.703, 11.74], [6.306, 7.8, 12.797], [10.489, 1.35, 7.372], [3.357, 1.663, 6.092], [1.743, 4.922, 10.535], [8.288, 2.269, 6.452], [0.812, 4.046, 11.544], [3.159, 5.213, 11.305], [3.758, 5.303, 13.959], [8.082, 8.408, 10.268], [9.252, 4.658, 5.602], [2.946, 2.609, 7.373], [0.332, 9.541, 5.941], [3.466, 9.947, 12.192], [2.288, 4.052, 7.701], [7.985, 3.82, 6.134], [8.599, 2.178, 9.088], [7.77, 2.834, 10.317], [4.647, 9.438, 7.173], [2.742, 10.032, 9.262], [0.233, 6.815, 5.919], [1.908, 10.267, 7.891], [6.268, 4.406, 8.377], [8.918, 1.454, 7.69], [4.84, 5.424, 5.769], [3.116, 4.819, 15.394], [10.433, 8.205, 8.168], [2.768, 7.374, 12.56], [6.521, 3.73, 9.814], [7.622, 9.087, 7.447], [9.181, 7.218, 10.257], [4.16, 0.255, 6.32], [5.475, 5.844, 8.344], [10.056, 3.136, 11.94], [4.175, 7.852, 6.926], [10.364, 5.351, 6.557], [8.543, 8.26, 6.394], [1.026, 4.237, 6.7], [3.762, 6.072, 12.557], [10.051, 0.231, 14.692], [4.233, 2.712, 5.176], [7.41, 1.513, 11.205], [5.255, 3.833, 5.791], [5.766, 4.298, 21.007], [6.906, 0.783, 24.532], [9.164, 3.482, 18.181], [6.909, 4.282, 24.542], [1.654, 0.781, 24.532], [3.209, 7.933, 20.485], [2.95, 9.523, 24.163], [7.911, 4.122, 16.586], [2.019, 5.953, 20.422], [9.676, 2.531, 22.773], [5.635, 0.774, 20.976], [8.854, 6.456, 20.161], [2.193, 3.523, 15.079], [9.347, 7.783, 24.584], [6.954, 6.029, 22.58], [1.094, 2.009, 14.76], [8.237, 1.506, 17.74], [6.95, 9.532, 22.575], [6.954, 5.779, 20.424], [2.852, 0.845, 20.301], [9.277, 7.375, 17.636], [5.498, 2.744, 18.813], [6.955, 2.539, 22.578], [5.03, 7.796, 16.722], [0.392, 6.288, 16.651], [1.702, 6.027, 22.58], [2.952, 2.526, 24.166], [6.906, 7.784, 24.534], [2.053, 9.606, 20.528], [2.602, 2.832, 18.42], [8.202, 9.529, 24.159], [4.422, 9.525, 22.773], [0.288, 0.78, 23.059], [8.203, 2.529, 24.163], [3.37, 6.049, 18.805], [8.203, 6.03, 24.165], [2.951, 6.024, 24.168], [0.288, 7.78, 23.059], [4.096, 7.777, 24.59], [6.608, 2.51, 20.401], [4.1, 4.275, 24.592], [2.153, 6.006, 15.895], [5.537, 7.777, 23.062], [0.516, 7.799, 20.937], [4.425, 6.027, 22.78], [4.661, 7.664, 18.998], [1.654, 7.776, 24.535], [0.291, 4.28, 23.063], [0.918, 6.731, 18.752], [9.723, 0.492, 19.341], [9.347, 0.777, 24.584], [9.674, 9.531, 22.767], [8.426, 10.205, 12.799], [4.095, 0.772, 24.586], [1.705, 2.536, 22.579], [0.674, 9.395, 18.937], [1.935, 0.812, 16.135], [0.394, 0.569, 20.95], [4.044, 4.103, 18.536], [5.542, 4.279, 23.066], [2.97, 9.399, 18.114], [1.779, 2.652, 20.269], [8.008, 0.979, 20.245], [4.427, 2.529, 22.779], [1.701, 9.528, 22.576], [9.35, 4.278, 24.586], [5.536, 0.777, 23.06], [5.989, 7.7, 20.819], [6.803, 9.711, 20.438], [1.658, 4.279, 24.541], [8.692, 9.12, 19.68], [9.675, 6.03, 22.776], [7.837, 1.937, 15.0], [8.777, 0.904, 16.105], [5.321, 6.573, 12.386], [4.357, 0.822, 18.371], [0.659, 4.419, 20.868], [8.978, 9.11, 14.165], [5.677, 9.427, 18.895], [6.21, 5.703, 16.479], [4.246, 4.505, 16.497], [10.261, 0.191, 17.277], [5.386, 8.734, 13.792], [1.544, 9.773, 17.061], [5.978, 6.096, 18.752], [10.305, 8.072, 14.004], [10.502, 4.701, 17.673], [4.67, 9.053, 15.501], [7.972, 3.991, 19.695], [0.765, 8.368, 16.379], [9.749, 5.42, 15.123], [8.124, 9.625, 15.796], [3.128, 4.206, 20.477], [2.913, 9.144, 15.454], [7.426, 4.548, 13.914], [10.495, 2.327, 19.125], [9.858, 7.648, 19.328], [8.672, 3.981, 14.931], [7.68, 7.76, 13.724]]}, "run_times": ["melt and quench of 2 cells with the learned potential PET-MAD, 64 runs (171 atoms): 2,325 to 6,696 s each on 4 vCPUs (AMD EPYC, Intel Xeon).", "r²SCAN relaxation, 127 runs (171 atoms): 141 to 1,203 s each on 16 vCPUs (AMD EPYC, Intel Xeon).", "HSE06 single point, 4 runs (171 atoms): 728 to 1,085 s each on 16 vCPUs (AMD EPYC, Intel Xeon)."]}